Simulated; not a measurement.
{"property": "hyperfine couplings of a paramagnetic defect, as ESR and ENDOR would see them", "host": "wurtzite AlN", "formula": "AlN", "defect": "B on a site of Al next to an interstitial N", "symbol": "B_Al–N_i", "charge": 1, "spin_S": "1", "method": "Every coupling is calculated by DFT, and not measured, in the plane-wave PAW program VASP 6.6.1 (a patched build), with the tensors as in Szász, Hornos, Marsman and Gali (Phys. Rev. B 88, 075202). Each is under its method's name: the screened hybrid HSE06; DD-PBE0, an unscreened hybrid with a share of 1/ε∞ = 0.236 of exact exchange (with ε∞ from r²SCAN in our DFT code); the meta-GGA r²SCAN; or the GGA PBEsol. With less exact exchange a trapped carrier tends to spread further. The cell has 160 sites, on r²SCAN's lattice from our DFT code, with the Γ point alone, a cutoff of 400 eV and the PAW files Al_GW, B and N. The starting structure and the spin came from an earlier search over sites, shapes and spins, in r²SCAN and HSE06 in our DFT code. HSE06 relaxed it at that spin, aiming at forces under 0.05 eV/Å. Each method was then made self-consistent at that one structure and spin, from HSE06's orbitals. To show the one k-point's error, which is probably smaller in the hybrids, PBEsol was also run on a 2×2×2 Monkhorst–Pack mesh. The contact term includes VASP's perturbative term for the core's polarisation at B and N, which VASP finds with a GGA's potential in every method. It leaves out the frozen core's polarisation at Al. The calculation is scalar-relativistic, with no spin–orbit coupling, and so has no g shift and no orbital term. It has no vibrations either. Nuclear spins, moments and abundances are from EasySpin's table, after Stone (IAEA INDC(NDS)-0658 and 0650).", "lab_check": "For nuclei other than transition-metal guests' own, the method passed its check against 73 measured couplings of 45 centres: HSE06's median error in a coupling's size was 7%, with 65 within 30%. DD-PBE0's was 7%, r²SCAN's 10% and PBEsol's 19%. HSE06's median error in 16 measured quadrupole couplings' sizes was 8%, and 58 of 71 centres had the point group of their source's model. Signs weren't checked, and many of the measured values were read from abstracts or from others' tables. Another 8 measured centres have no finished calculation.", "known_error": "In tests in HSE06 on a few centres, the largest coupling of the atom with the most spin changed by up to 7% in a cell twice as large (5 centres, in SiC, AlN, Si₃N₄ and HfO₂), by up to 3% with a higher cutoff and finer grids (9 centres), and by under 1% when relaxed further (10). In the first two of those tests, weaker couplings changed by up to 11% and 6%. All of those were at the Γ point. For five more centres in smaller cells of InGaZnO₄, In₂O₃ and ZnO, three of them at a mean-value point, the higher cutoff and finer grids changed none by over 4%. In narrower gaps the spin reaches further, and the errors are larger: for Se⁺ in Si, in PBEsol, 512 sites on a mesh changed the nearest Si's coupling by about 20%, and a weaker one by over a factor of two. Each PAW file was tested on a few small radicals or free ions, against all-electron X2C in PySCF in the same functional, with the coupling's operator by our own code. Each isotope below has VASP's error in a for the worst test with s-like spin, and for the worst with pure p or d spin, whose a comes from polarisation alone, where there was such a test. Those errors are percentages of the all-electron HSE06 value, and a positive one lies on the side away from zero. With p or d spin, much of r²SCAN's and PBEsol's difference from HSE06 in a is this error in the core's treatment, so b and the atoms' spins compare the functionals more fairly. The field gradients weren't tested in that way. Quadrupole couplings of B, Zn, Ga, Ge and In may be somewhat off. Searching 61 defects again, with three times the random moves, found a lower state at 7 of their 183 stable charges (4%).", "definitions": "Couplings are for H = S·A·I, with the state's whole spin S, and include the sign of the isotope's magnetic moment. The isotropic part a is the contact term. The axial part b is half of the dipolar principal value of largest size, so an axial tensor has a + 2b along its axis and a − b across it. At g = 2, 28.0 MHz splits a line by 1 mT. Vzz is the electric field gradient's principal value of largest size, and η is |Vxx − Vyy|/|Vzz|. In the methods other than HSE06, b and Vzz are from the principal values whose axes lie nearest to HSE06's. An atom's spin is the net spin, in electrons, of all the space that is nearer to it than to any other atom, so a vacancy's is shared among its neighbours. The parts by angular momentum are those within its PAW sphere, which misses much of a diffuse orbital and can take in some of a neighbour's. Places are in Å from the defect's middle. They and the axes are in the Cartesian frame of the primitive cell below. A small v is a vacancy.", "notes": ["Another state, with S = 0, was relaxed too, and in HSE06 lies 0.04 eV above this one, which is too close to tell which is the ground state.", "The quadrupole coupling of Al may be somewhat too small, through its PAW file."], "structure_in_HSE06": {"in_words": "One B lies on a 4-fold site of Al, with 4 N at 1.61 to 1.63 Å. One N lies 0.74 Å from a 4-fold site of N, with 1 N at 1.27 Å, 1 B at 1.62 Å and 1 Al at 2.02 Å. Those two atoms are 1.62 Å apart. Of the host's other atoms, these have drawn apart: Al–N from 1.90 to 2.52 Å.", "atoms_as_element_x_y_z_spin": ["N 0.00 -0.08 -0.46 0.84", "B 0.00 1.31 0.38 0.05", "N 0.00 -1.23 0.08 0.75", "N -1.38 1.92 -0.16 0.04", "N 1.39 1.92 -0.16 0.04", "N 0.00 1.04 1.99 0.00", "Al 0.00 -0.69 -2.38 0.02"]}, "spin_on_all_atoms_by_element": {"HSE06": {"Al": 0.11, "B": 0.05, "N": 1.84}, "DD-PBE0": {"Al": 0.11, "B": 0.05, "N": 1.83}, "r²SCAN": {"Al": 0.11, "B": 0.05, "N": 1.83}, "PBEsol": {"Al": 0.15, "B": 0.06, "N": 1.79}, "PBEsol on the mesh": {"Al": 0.15, "B": 0.06, "N": 1.79}}, "isotopes": {"¹⁴N": {"I": "1", "γ/2π_MHz/T": 3.078, "Q_barn": 0.02044, "natural_abundance_percent": 99.632, "tests_on_radicals": {"with s-like spin": {"all_electron_a_in_HSE06_MHz": 127, "VASP's_error_percent": {"HSE06": 2, "r²SCAN": 13, "PBEsol": 5}}, "with pure p spin": {"all_electron_a_in_HSE06_MHz": 26.2, "VASP's_error_percent": {"HSE06": 6, "r²SCAN": 67, "PBEsol": 22}}, "VASP's_error_in_b_in_HSE06_percent": 3}}, "¹¹B": {"I": "3/2", "γ/2π_MHz/T": 13.663, "Q_barn": 0.04059, "natural_abundance_percent": 80.1, "tests_on_radicals": {"with s-like spin": {"all_electron_a_in_HSE06_MHz": 375, "VASP's_error_percent": {"HSE06": 1, "r²SCAN": 2, "PBEsol": 4}}, "with pure p spin": {"all_electron_a_in_HSE06_MHz": -22.0, "VASP's_error_percent": {"HSE06": 99, "r²SCAN": -81, "PBEsol": 5}}, "VASP's_error_in_b_in_HSE06_percent": 2}}, "²⁷Al": {"I": "5/2", "γ/2π_MHz/T": 11.103, "Q_barn": 0.1466, "natural_abundance_percent": 100.0, "tests_on_radicals": {"with s-like spin": {"all_electron_a_in_HSE06_MHz": 640, "VASP's_error_percent": {"HSE06": -1, "r²SCAN": -5, "PBEsol": 0}}, "with pure p spin": {"all_electron_a_in_HSE06_MHz": -118, "VASP's_error_percent": {"HSE06": 4, "r²SCAN": 11, "PBEsol": -4}}, "VASP's_error_in_b_in_HSE06_percent": 0}}}, "about_the_shells": "No symmetry was imposed on the runs. The approximate point group has those of the crystal's operations that keep the nearby atoms within 0.07 Å (0.2 Å in a flexible network, if its bonds match), and the main spins and their couplings within 15%, in HSE06 or on a mesh if one was run. Spins and tensors are averaged over it, since the supercell and its k-point often have less symmetry than the defect. Where they split like nuclei by more than that, the group found is too low. A shell is the nuclei of one element that lie about as far from the defect's middle and whose principal values match within about 5% of the largest, by symmetry or by chance. Its values are their mean, and its place, neighbours and axis are those of one of them. Only the defect's own atoms, those with the most spin and the most strongly coupled are given, and none that lies nearly as close to the defect's image in the next cell. The values are for one frozen structure, whose spin can be gathered on fewer atoms than ESR finds. A real centre that hops or tunnels between like distortions shows their average, and one on another of the host's sites may differ.", "approximate_point_group": "Cs", "shells": [{"nucleus": "¹⁴N", "count": 1, "role": "the defect's own and the one with the most spin in HSE06", "place_Å": "0.00 -0.08 -0.46", "neighbours": "1 N at 1.27 Å, 1 B at 1.62 Å and 1 Al at 2.02 Å", "spin_on_each_atom": {"HSE06": 0.836, "DD-PBE0": 0.834, "r²SCAN": 0.821, "PBEsol": 0.77, "PBEsol on the mesh": 0.771}, "spin_in_its_sphere_in_HSE06": {"s": 0.021, "p": 0.579}, "isotropic_a_MHz": {"HSE06": 15.4, "DD-PBE0": 14.8, "r²SCAN": 26.6, "PBEsol": 9.56, "PBEsol on the mesh": 9.52}, "core's_part_of_a_in_HSE06_MHz": -23.6, "axial_b_MHz": {"HSE06": 14.5, "DD-PBE0": 14.4, "r²SCAN": 14.6, "PBEsol": 12.4, "PBEsol on the mesh": 12.4}, "principal_values_in_HSE06_MHz": [44.3, 10.8, -9.06], "axis_of_b_in_HSE06": "1.00 0.00 0.00", "quadrupole_coupling_eQVzz/h_MHz": {"HSE06": 0.88, "DD-PBE0": 0.89, "r²SCAN": 1.0, "PBEsol": 0.96, "PBEsol on the mesh": 0.96}, "η_in_HSE06": 0.98}, {"nucleus": "¹⁴N", "count": 1, "role": "the defect's own", "place_Å": "0.00 -1.23 0.08", "from_the_nearest_atom_with_the_most_spin_Å": 1.27, "neighbours": "1 N at 1.27 Å and 2 Al at 1.89 Å", "spin_on_each_atom": {"HSE06": 0.745, "DD-PBE0": 0.743, "r²SCAN": 0.724, "PBEsol": 0.679, "PBEsol on the mesh": 0.681}, "spin_in_its_sphere_in_HSE06": {"s": 0.016, "p": 0.502}, "isotropic_a_MHz": {"HSE06": 9.27, "DD-PBE0": 8.71, "r²SCAN": 18.8, "PBEsol": 4.16, "PBEsol on the mesh": 4.19}, "core's_part_of_a_in_HSE06_MHz": -20.4, "axial_b_MHz": {"HSE06": 11.8, "DD-PBE0": 11.7, "r²SCAN": 11.5, "PBEsol": 9.36, "PBEsol on the mesh": 9.4}, "principal_values_in_HSE06_MHz": [32.8, -11.9, 6.88], "axis_of_b_in_HSE06": "0.00 0.37 0.93", "quadrupole_coupling_eQVzz/h_MHz": {"HSE06": -1.9, "DD-PBE0": -1.89, "r²SCAN": -1.91, "PBEsol": -1.42, "PBEsol on the mesh": -1.4}, "η_in_HSE06": 0.44}, {"nucleus": "¹¹B", "count": 1, "role": "the defect's own", "place_Å": "0.00 1.31 0.38", "from_the_nearest_atom_with_the_most_spin_Å": 1.62, "neighbours": "4 N at 1.61 to 1.63 Å", "spin_on_each_atom": {"HSE06": 0.052, "DD-PBE0": 0.053, "r²SCAN": 0.051, "PBEsol": 0.056, "PBEsol on the mesh": 0.056}, "spin_in_its_sphere_in_HSE06": {"s": 0.006, "p": 0.035}, "isotropic_a_MHz": {"HSE06": 12.6, "DD-PBE0": 12.8, "r²SCAN": 13.9, "PBEsol": 13.2, "PBEsol on the mesh": 13.4}, "core's_part_of_a_in_HSE06_MHz": -2.65, "axial_b_MHz": {"HSE06": 4.98, "DD-PBE0": 4.98, "r²SCAN": 4.94, "PBEsol": 4.73, "PBEsol on the mesh": 4.73}, "principal_values_in_HSE06_MHz": [22.6, 7.8, 7.52], "axis_of_b_in_HSE06": "0.00 0.93 0.37", "quadrupole_coupling_eQVzz/h_MHz": {"HSE06": 1.22, "DD-PBE0": 1.22, "r²SCAN": 1.15, "PBEsol": 1.03, "PBEsol on the mesh": 1.01}, "η_in_HSE06": 0.32}, {"nucleus": "²⁷Al", "count": 2, "place_Å": "-1.74 -1.86 0.47", "from_the_nearest_atom_with_the_most_spin_Å": 2.66, "neighbours": "4 N at 1.84 to 1.89 Å", "spin_on_each_atom": {"HSE06": 0.028, "DD-PBE0": 0.028, "r²SCAN": 0.028, "PBEsol": 0.033, "PBEsol on the mesh": 0.033}, "spin_in_its_sphere_in_HSE06": {"s": 0.006, "p": 0.013, "d": 0.009}, "isotropic_a_MHz": {"HSE06": 24.9, "DD-PBE0": 25.4, "r²SCAN": 26.9, "PBEsol": 29.4, "PBEsol on the mesh": 29.1}, "axial_b_MHz": {"HSE06": 4.35, "DD-PBE0": 4.37, "r²SCAN": 4.23, "PBEsol": 4.52, "PBEsol on the mesh": 4.53}, "principal_values_in_HSE06_MHz": [33.6, 20.7, 20.3], "axis_of_b_in_HSE06": "0.86 0.42 -0.29", "quadrupole_coupling_eQVzz/h_MHz": {"HSE06": 12.4, "DD-PBE0": 12.4, "r²SCAN": 11.7, "PBEsol": 11.7, "PBEsol on the mesh": 11.7}, "η_in_HSE06": 0.22}, {"nucleus": "²⁷Al", "count": 2, "place_Å": "-1.53 3.74 0.37", "from_the_nearest_atom_with_the_most_spin_Å": 4.2, "neighbours": "4 N at 1.87 to 1.90 Å", "spin_on_each_atom": {"HSE06": 0.007, "DD-PBE0": 0.007, "r²SCAN": 0.008, "PBEsol": 0.009, "PBEsol on the mesh": 0.009}, "spin_in_its_sphere_in_HSE06": {"s": 0.002, "p": 0.003, "d": 0.001}, "isotropic_a_MHz": {"HSE06": 6.79, "DD-PBE0": 6.94, "r²SCAN": 8.0, "PBEsol": 9.03, "PBEsol on the mesh": 8.76}, "axial_b_MHz": {"HSE06": 0.87, "DD-PBE0": 0.88, "r²SCAN": 0.97, "PBEsol": 1.08, "PBEsol on the mesh": 1.08}, "principal_values_in_HSE06_MHz": [8.54, 5.95, 5.89], "axis_of_b_in_HSE06": "-0.03 0.94 0.33", "quadrupole_coupling_eQVzz/h_MHz": {"HSE06": 2.21, "DD-PBE0": 2.21, "r²SCAN": 2.15, "PBEsol": 2.15, "PBEsol on the mesh": 2.16}, "η_in_HSE06": 0.68}, {"nucleus": "¹⁴N", "count": 2, "place_Å": "-1.38 1.92 -0.16", "from_the_nearest_atom_with_the_most_spin_Å": 2.45, "neighbours": "1 B at 1.61 Å and 3 Al at 1.90 to 1.96 Å", "spin_on_each_atom": {"HSE06": 0.041, "DD-PBE0": 0.041, "r²SCAN": 0.045, "PBEsol": 0.05, "PBEsol on the mesh": 0.049}, "spin_in_its_sphere_in_HSE06": {"s": 0.004, "p": 0.027}, "isotropic_a_MHz": {"HSE06": 4.8, "DD-PBE0": 4.78, "r²SCAN": 5.47, "PBEsol": 4.74, "PBEsol on the mesh": 4.69}, "core's_part_of_a_in_HSE06_MHz": -0.97, "axial_b_MHz": {"HSE06": 1.23, "DD-PBE0": 1.23, "r²SCAN": 1.36, "PBEsol": 1.39, "PBEsol on the mesh": 1.39}, "principal_values_in_HSE06_MHz": [7.25, 3.58, 3.56], "axis_of_b_in_HSE06": "-0.39 0.91 0.15", "quadrupole_coupling_eQVzz/h_MHz": {"HSE06": 1.41, "DD-PBE0": 1.41, "r²SCAN": 1.42, "PBEsol": 1.29, "PBEsol on the mesh": 1.3}, "η_in_HSE06": 0.1}, {"nucleus": "²⁷Al", "count": 1, "place_Å": "0.00 -0.69 -2.38", "from_the_nearest_atom_with_the_most_spin_Å": 2.02, "neighbours": "4 N at 1.84 to 2.02 Å", "spin_on_each_atom": {"HSE06": 0.021, "DD-PBE0": 0.021, "r²SCAN": 0.02, "PBEsol": 0.028, "PBEsol on the mesh": 0.028}, "spin_in_its_sphere_in_HSE06": {"s": 0.001, "p": 0.003, "d": 0.008}, "isotropic_a_MHz": {"HSE06": 2.67, "DD-PBE0": 2.86, "r²SCAN": 4.25, "PBEsol": 5.16, "PBEsol on the mesh": 5.6}, "axial_b_MHz": {"HSE06": 2.22, "DD-PBE0": 2.23, "r²SCAN": 2.11, "PBEsol": 2.29, "PBEsol on the mesh": 2.3}, "principal_values_in_HSE06_MHz": [7.1, 0.81, 0.1], "axis_of_b_in_HSE06": "0.00 0.22 0.97", "quadrupole_coupling_eQVzz/h_MHz": {"HSE06": 19.0, "DD-PBE0": 19.0, "r²SCAN": 18.3, "PBEsol": 18.3, "PBEsol on the mesh": 18.2}, "η_in_HSE06": 0.21}, {"nucleus": "¹⁴N", "count": 1, "place_Å": "0.00 1.10 -2.83", "from_the_nearest_atom_with_the_most_spin_Å": 2.64, "neighbours": "4 Al at 1.84 to 1.87 Å", "spin_on_each_atom": {"HSE06": 0.042, "DD-PBE0": 0.042, "r²SCAN": 0.049, "PBEsol": 0.058, "PBEsol on the mesh": 0.056}, "spin_in_its_sphere_in_HSE06": {"s": 0.003, "p": 0.03}, "isotropic_a_MHz": {"HSE06": 3.13, "DD-PBE0": 3.13, "r²SCAN": 3.69, "PBEsol": 3.1, "PBEsol on the mesh": 2.98}, "core's_part_of_a_in_HSE06_MHz": -1.11, "axial_b_MHz": {"HSE06": 1.16, "DD-PBE0": 1.16, "r²SCAN": 1.32, "PBEsol": 1.48, "PBEsol on the mesh": 1.44}, "principal_values_in_HSE06_MHz": [5.45, 2.11, 1.84], "axis_of_b_in_HSE06": "0.00 -0.55 0.83", "quadrupole_coupling_eQVzz/h_MHz": {"HSE06": -0.41, "DD-PBE0": -0.4, "r²SCAN": -0.37, "PBEsol": -0.26, "PBEsol on the mesh": -0.3}, "η_in_HSE06": 0.76}], "zero_field_splitting": {"about": "It's for H = D(Sz² − S(S+1)/3) + E(Sx² − Sy²), and has only the electrons' magnetic dipole interaction, in one spin-polarised determinant. That leaves out spin–orbit coupling, which matters beside heavier atoms, or where two spins share one atom or a diatomic. It isn't corrected for spin contamination, which can change it by tens of per cent. A D or an E under about 150 MHz can be wholly the supercell's, and where E is near D/3, D's sign means little. Unless symmetry makes it zero, a small E beside a large D is rough, and is given only as a bound. It missed its check against 8 measured centres in diamond, SiC and h-BN: HSE06's median error in D's size was 42%, with 6 too large, and PBEsol's was 23%.", "D_MHz": {"HSE06": 16974, "DD-PBE0": 16899, "r²SCAN": 17224, "PBEsol": 14182}, "size_of_E_MHz": {"HSE06": "under 260", "DD-PBE0": "under 260", "PBEsol": "under 220"}, "axis_in_HSE06": "0.00 0.94 -0.34"}, "agreement_between_methods": {"about": "Each is against HSE06. The overlap is 1 − Σ|s − s′|/Σ(|s| + |s′|) over all atoms, and is 1 where their spins are the same. The counts and the mean are over the shells above that have a principal value of 5 MHz or more in HSE06, and the mean is of the changes' sizes, in the principal value whose axis lies nearest to that of HSE06's largest. DD-PBE0 has nearly HSE06's share of exact exchange in this host, so their agreement is little test.", "DD-PBE0": {"overlap_of_the_atoms'_spins": 1.0, "shells_with_the_same_sign_of_a": "8 of 8", "same_strongest_shell": true, "mean_change_in_the_largest_principal_value_percent": 1}, "r²SCAN": {"overlap_of_the_atoms'_spins": 0.98, "shells_with_the_same_sign_of_a": "8 of 8", "same_strongest_shell": true, "mean_change_in_the_largest_principal_value_percent": 16}, "PBEsol": {"overlap_of_the_atoms'_spins": 0.93, "shells_with_the_same_sign_of_a": "8 of 8", "same_strongest_shell": false, "mean_change_in_the_largest_principal_value_percent": 19}}, "host_crystal": {"space_group": "P6_3mc", "primitive_cell_Å": ["3.1071 0.0000 0.0000", "-1.5536 2.6908 0.0000", "0.0000 0.0000 4.9789"], "supercell_matrix": [[-4, 0, 0], [1, -2, 2], [2, 5, 0]], "nearest_image_Å": 12.4}, "run_times": ["a rough start in PBEsol or PBEsol+U, an HSE06 relaxation, and the couplings in HSE06 and then in the three other methods, and in PBEsol on a mesh, in VASP (161 atoms): 5,162 s on 16 vCPUs (AMD EPYC).", "a rough start in PBEsol or PBEsol+U and an HSE06 relaxation of the other state, in VASP (161 atoms): 1,499 s on 16 vCPUs (AMD EPYC)."]}